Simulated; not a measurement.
{"formula": "Zn4SeS3", "space_group": "P-43m", "property": "barrier to an ion's migration", "of": {"ion": "S", "charge": -2, "mechanism": "vacancy", "path": "the easiest"}, "method": {"name": "HSE06 in a supercell, on paths from nudged elastic bands in the learned potential PET-MAD", "program": "The DFT code, with UPET 0.3.1 and ASE 3.30 for the paths", "known_error": "In our tests on 21 barriers of charged defects in insulators, nearly all of them vacancies, HSE06 missed the measured one by 0.16 eV on average and was too low in 17, where r²SCAN missed by 0.13 eV."}, "notes": ["The barrier is the least energy, above the lowest form of one isolated vacancy, at which the hops that were found join into an endless path. The energy to make the vacancy, its binding to other defects, and zero-point motion are left out.", "The potential's own values come from structures that the learned potential PET-MAD relaxed and DFT didn't. The potential was trained on r²SCAN, and has no notion of charge.", "HSE06 samples the supercell's whole zone with one special k-point.", "Within one search, any second potential only recalculates the energies, with no atom moved, and its figures aren't given here.", "Fixed settings of the search for hops, unless a run says otherwise: BFGS relaxes the defect's forms to 0.015 eV/Å or for 150 steps, whichever comes first. A band starts with 5 to 9 images between its ends, and has springs of 1 eV/Å² and the improved tangent. FIRE moves it to 0.3 eV/Å or for 25 steps, and then, with its top image climbing and looser limits for the others, to 0.04 eV/Å or for 80 steps. A band that passes a resting place is split there. A top image that hasn't settled is then moved on its own, by BFGS. A hop is given up if its ends relax to other places, if over 0.12 eV/Å is left on its top image, or if an atom jumps over 2.2 Å between images. In a larger cell BFGS relaxes each form and saddle to 0.01 eV/Å or for 110 steps, with a saddle kept from moving along its band. Any band still running 120 minutes into the search is stopped, and so is any relaxation at 180 minutes.", "Fixed settings of DFT's correction of a hop: it takes up to 10 quasi-Newton steps, which start from the potential's force constants and move no atom over 0.2 Å. They end once the next is predicted to change the energy by under 0.02 eV, or 0.06 after the last that is allowed, and that change is added. A saddle whose first forces reach 0.15 eV/Å (rms) is also tested by a step off it, if any step is left. HSE06 takes its own such steps after the semilocal functional's, from that one's geometry and force constants wherever it has settled the cell.", "The remaining notes are on the crystal's structure and ground state.", "The gap in r²SCAN is typically 20 to 30% too narrow, by our tests."], "caution": "Some of these results are doubtful; see the notes after them.", "values": {"barrier_eV": 1.58, "path_crosses_the_crystal": "in all three directions", "hops_calculated_in_DFT": [{"between": "two S sites", "length_Å": 3.86, "direction": "along ⟨110⟩", "saddle_above_the_lowest_form_eV": 1.58}], "neighbours_of_the_moving_ion": {"at_the_limiting_saddle": "3 Zn at 2.19 to 2.40 Å and 1 S at 3.16 Å", "nearest_other_atom_there": "Se at 3.39 Å", "nearest_Zn_there_had_they_not_moved": "1.81 to 2.60 Å", "nearest_Zn_when_it_is_on_its_lattice_site": "4 at 2.34 Å"}, "by_the_learned_potential_alone": {"barrier_without_size_correction_eV": null, "energies_along_the_limiting_hop_without_size_correction_eV": [0.0, 0.68, 0.9, 1.87, 2.25, 1.87, 0.96, 0.74, 0.0], "limiting_hop_bows_by_Å": 0.6}}, "structure": {"cell": {"a": 5.459}, "sites": [["Zn", "4e", 0.2563, 0.2563, 0.2563], ["Se", "1a", 0, 0, 0], ["S", "3c", 0, 0.5, 0.5]], "relaxed_in": "r²SCAN", "starting_structure": "an ordered model of a disordered alloy, made by putting other elements into a structure from the Materials Project or the Crystallography Open Database and relaxing it with the learned potential PET-OMat"}, "ground_state": {"method": "r²SCAN", "program": "dft", "energy_above_hull_meV_per_atom": 8, "magnetic_order": "none"}, "notes_on_the_results": {"notes": ["The supercell has 64 atoms and repeats every 10.9 Å, with the crystal's lattice held. The vacancy is made by removing S²⁻, against a uniform background charge, so no polaron goes with it. The lattice is r²SCAN's, and HSE06's own could give another barrier. The potential has no notion of charge, so its own energies may be those of another charge.", "The barrier isn't corrected for the strain between the defect and its periodic copies, which is often worth 0.1 eV. The potential's correction, from a cell of 256 atoms (18.9 Å), wasn't applied, since the potential is too far from HSE06 here. By a sum over point charges, the charge's interaction with its copies makes the barrier too high by about 0.6 eV divided by the static permittivity, which wasn't calculated.", "For comparison, r²SCAN by the DFT code puts the limiting saddle 1.62 eV above the same form of the vacancy, in the same supercell, where HSE06 has 1.58.", "On the vacancy and the saddle as r²SCAN had relaxed them, HSE06 found forces of 0.03 and 0.03 eV/Å (rms), so small that the gain from relaxing was only estimated.", "The potential's own barrier has no value, since the top of a hop that may decide the barrier changes from 2.25 to 1.24 eV between supercells of 64 and 256 atoms. Taken as they stand, its energies give 2.25 eV in this supercell.", "The search follows a limited number of forms and hops, and can miss a lower path. Of 3 candidate hops, 1 was followed to a saddle."]}, "run_times": {"this_property": ["HSE06 single point, 3 runs: from 7 s (8 atoms, 32 k-points) to 93 s (63 atoms, 1 k-point, charged cell) on 16 vCPUs (AMD EPYC), summing to 2.8 min.", "r²SCAN single point, 13 runs: from 11 s (8 atoms, 32 k-points) to 48 s (63 atoms, 1 k-point, charged cell) on 4 vCPUs, summing to 7.4 min.", "The learned potential PET-MAD, relaxations and nudged elastic bands for a vacancy's hops (63 atoms, at least 1 path, minima and saddles relaxed again with 255 atoms): 1.7 min on 16 vCPUs (AMD EPYC).", "The learned potential PET-MAD, finite-difference Hessian to precondition DFT's steps, 2 runs (63 atoms): 54 to 55 s each on 4 vCPUs (AMD EPYC).", "Together these used 1.8 vCPU-hours."]}}